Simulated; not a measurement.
{"formula": "Y2Fe5Si4", "space_group": "Fmmm", "property": "band gap", "method": {"name": "HSE06, without phonons or spin–orbit coupling", "program": "dft", "known_error": "In our tests HSE06 closed several narrow gaps, of up to 0.3 eV, and an optical one of 0.75 eV. A zero can also be false where the real crystal has a lower symmetry."}, "notes": ["The remaining notes are on the crystal's structure and ground state.", "r²SCAN puts the magnetic metals Cr, Fe and Co too low in energy beside many of their compounds, so one that has been made can seem unstable, most of all where that element is among its competing phases.", "r²SCAN can give a metal moments that are too large, or that the real one lacks, and can choose the wrong order."], "structure": {"cell": {"a": 5.356, "b": 9.269, "c": 13.567}, "sites": [["Y", "8i", 0, 0, 0.3624], ["Fe", "4a", 0, 0, 0], ["Fe", "8e", 0.25, 0.25, 0], ["Fe", "8f", 0.25, 0.25, 0.25], ["Si", "16m", 0, 0.1475, 0.1338]], "relaxed_in": "r²SCAN", "starting_structure": "a calculated one from the Alexandria database"}, "values": {"band_gap_eV": 0.0}, "ground_state": {"method": "r²SCAN", "program": "dft", "energy_above_hull_meV_per_atom": 117, "band_gap_eV": 0.0, "magnetic_order": "ferrimagnetic"}, "notes_on_the_results": {"notes": ["Neither spin has a gap at the Fermi level in HSE06."]}, "run_times": {"this_property": ["HSE06 single point with band energies (11 atoms, 5×5×5 k-mesh, bands at 14 k-points, spin-polarised): 81 s on 16 vCPUs (Intel Xeon).", "HSE06 single point (11 atoms, 5×5×5 k-mesh, spin-polarised): 30 s on 16 vCPUs (AMD EPYC).", "Together these used 30 vCPU-minutes."]}}